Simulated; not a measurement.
{"formula": "Rb2InTiBr6", "space_group": "P2_1/c", "property": "orbital make-up of the electronic states", "method": {"name": "r²SCAN+U+rVV10 (U = 1.4 eV on Ti), with Löwdin's projections of the states", "program": "our DFT code", "known_error": "In our tests on eleven compounds of Cr to Ni, VASP's U, which acts on other orbitals than our DFT code's, gave the d states 1 to 9 points more of the valence edge, in one made the lowest empty state another band's, and moved the d states' centre up by up to 0.4 eV and the anion's p down by up to 0.6 in the five where those were compared, while another choice of orbitals often changes a share by 10 to 60% of itself."}, "notes": ["Our DFT code projects the states on free atoms' orbitals, made orthogonal by Löwdin's method, and our own script averages over energy, so counts and shares are approximate.", "A shell's centre is the mean energy of the middle 80% of its filled states, over all its element's atoms, and its marks are the means around their 10% and 90% points. Its count includes its share of the bonds, so a formally empty shell has one too.", "Energies are from the valence-band top, and states are counted down to −17 eV. A shell may have gaps between its marks, so its centre is a mean and needn't be a level. Weight in a distant band can pull a mark far out, and the centre too.", "The U lowers the filled states of the shell that it acts on and raises the empty ones, so these figures depend on its size.", "The shares of the highest filled and the lowest empty state are means over any states that are degenerate with them. Those within 0.3 eV can differ, since a flatter band nearby can outweigh that state.", "The rest of the states lies in shells that aren't named, such as most elements' outer s, or in no orbital, as between the atoms. Most metals' empty p shells aren't projected on, so their neighbours' counts and shares take in part of that weight.", "These states are calculated without spin–orbit coupling, which would split Br 4p, In 5p and Rb 4p.", "The remaining notes are on the crystal's structure and ground state.", "In our tests on five chlorides and bromides, the gap in r²SCAN with a U was up to 1.5 eV too narrow.", "r²SCAN+U+rVV10 can choose the wrong magnetic order, or give one to a crystal that really has none.", "A U can give moments to a compound with one d electron that really has none, as it does the metal SrVO₃, and VO₂, whose ions really pair."], "caution": "The crystal's structure or ground state is in some doubt; see the notes after the results.", "values": {"filled_shells": {"Rb 4p": {"electrons_per_atom": 6.0, "centre_eV": -10.28, "lower_mark_eV": -10.3, "upper_mark_eV": -10.2}, "In 5s": {"electrons_per_atom": 1.9, "centre_eV": -2.38, "lower_mark_eV": -4.9, "upper_mark_eV": -0.1}, "In 5p": {"electrons_per_atom": 0.9, "centre_eV": null, "lower_mark_eV": null, "upper_mark_eV": -1.9}, "Ti 3d": {"electrons_per_atom": 2.4, "centre_eV": -2.12, "lower_mark_eV": null, "upper_mark_eV": -0.2}, "Br 4p": {"electrons_per_atom": 5.5, "centre_eV": -2.46, "lower_mark_eV": -3.8, "upper_mark_eV": -1.5}}, "shares_within_0.3_eV_of_the_valence_band_top_percent": {"Br 4p": 39, "In 5s": 30, "Ti 3d": 27, "the rest": 3}, "shares_within_0.3_eV_of_the_conduction_band_bottom_percent": {"Ti 3d": 86, "Br 4p": 10, "In 5p": 2, "the rest": 2}, "shares_of_the_highest_filled_state_percent": {"Br 4p": 50, "In 5s": 47, "the rest": 3}, "shares_of_the_lowest_empty_state_percent": {"Ti 3d": 85, "Br 4p": 8, "In 5p": 5, "the rest": 2}}, "structure": {"cell": {"a": 7.553, "b": 8.142, "c": 13.238, "beta": 123.23}, "sites": [["Rb", "4e", 0.2177, 0.0844, 0.7519], ["In", "2a", 0, 0, 0], ["Ti", "2d", 0.5, 0, 0.5], ["Br", "4e", 0.1676, 0.1669, 0.4574], ["Br", "4e", 0.2953, 0.7239, 0.4567], ["Br", "4e", 0.367, 0.0139, 0.2734]], "relaxed_in": "r²SCAN+U+rVV10 (U = 1.4 eV on Ti)", "starting_structure": "a calculated one from the Alexandria database"}, "ground_state": {"method": "r²SCAN+U+rVV10", "program": "our DFT code", "energy_above_hull_meV_per_atom": 27, "magnetic_order": "antiferromagnetic"}, "notes_on_the_results": {"notes": ["Part of In 5p lies far down, among the s bands, which pull its lower mark down to −14.7 eV, and can pull its centre too, which comes out at −5.27 eV, so neither is given as a value.", "Part of Ti 3d lies far down, among the s bands, which pull its lower mark down to −5.4 eV, so that isn't given as a value.", "The highest energy at which Rb 4p holds most of the states is −10.21 eV, and the next band begins 4.95 eV above that.", "The remaining notes are on the crystal's structure and ground state.", "The spins lie 7.6 Å or more apart and hardly couple, so they would be paramagnetic at all but the lowest temperatures.", "The electrons with a U may settle in several states, and this is the lowest that a search found in this cell."]}, "run_times": {"this_property": ["Our DFT code, r²SCAN+U+rVV10 single point with density of states (40 atoms, 3×3×3 k-mesh, 175-point k-mesh for the density of states, spin-polarised): 6.0 min on 16 vCPUs (Intel Xeon)."]}}